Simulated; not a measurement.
{"formula": "LiCeSn", "space_group": "P6_3mc", "property": "band gap", "method": {"name": "HSE06, without phonons or spin–orbit coupling", "program": "dft", "known_error": "In our tests HSE06 gave no result for about one crystal in 500."}, "notes": ["The remaining notes are on the crystal's structure and ground state.", "r²SCAN leaves the 4f electron of trivalent Ce at the Fermi level, which can make an insulator a metal. A partly filled 4f shell has several states in r²SCAN, and a calculation can end in one that is up to 0.1 eV per atom above the lowest.", "r²SCAN can give a metal moments that are too large, or that the real one lacks, and can choose the wrong order."], "caution": "The crystal's structure or ground state is in some doubt; see the notes after the results.", "values": {"band_gap_eV": null}, "structure": {"cell": {"a": 9.588, "c": 7.892}, "sites": [["Li", "2b", "1/3", "2/3", 0], ["Li", "6c", 0.1669, 0.8331, 0.3728], ["Ce", "2a", 0, 0, 0.1667], ["Ce", "6c", 0.4876, 0.5124, 0.6705], ["Sn", "2b", "1/3", "2/3", 0.3991], ["Sn", "6c", 0.1667, 0.8333, 0.9404]], "relaxed_in": "r²SCAN", "starting_structure": "a calculated one from the Materials Project"}, "ground_state": {"method": "r²SCAN", "program": "dft", "energy_above_hull_meV_per_atom": 0, "band_gap_eV": 0.0, "magnetic_order": "ferrimagnetic", "kind_of_order_is_decided_in_this_method": false}, "notes_on_the_results": {"notes": ["HSE06 gave no result. The electrons did not reach self-consistency.", "The remaining notes are on the crystal's structure and ground state.", "The magnetic order is undecided, since the lowest states are too close to rank with confidence.", "A further run with spin–orbit coupling ended with markedly other moments than the ground state's, which may or may not be the coupling's doing."]}, "run_times": {"this_property": ["HSE06 single point with band energies, with its SCF unconverged, 2 runs (24 atoms, 12 k-points, bands at 9 k-points, spin-polarised): 2.6 to 4.4 min each on 32 vCPUs (AMD EPYC).", "PBEsol+U single point, with its SCF unconverged, 2 runs (24 atoms, 6 k-points, spin-polarised): 5.4 to 16 min each on 4 vCPUs (AMD EPYC).", "PBEsol+U single point, with its SCF unconverged (24 atoms, 6 k-points, spin-polarised): 20 min on 16 vCPUs (AMD EPYC).", "HSE06 single point, with its SCF unconverged, 2 runs (24 atoms, 12 k-points, spin-polarised): 3.5 to 6.4 min each on 32 vCPUs (AMD EPYC).", "Together these used 16 vCPU-hours."]}}